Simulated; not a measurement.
{"formula": "PbMnNpO5", "space_group": "P-1", "property": "refractive index and optical absorption", "method": {"name": "r²SCAN+U by independent particles, moved to HSE06's gap, without excitons, local fields, phonons or spin–orbit coupling", "program": "dft", "known_error": "We have no test on magnets, and in our tests on 54 other crystals with direct gaps over 1.2 eV, it missed the refractive index measured below the gap by 3% on average."}, "notes": ["Spin–orbit coupling, which is left out, splits a partly filled f shell, and may change the gap and this spectrum markedly.", "The onsets share the error of HSE06's gap. We have no test on such magnets, and in our tests on four magnetic dioxides of actinides HSE06 missed the measured gap by 0.3 eV on average.", "Coordinates of k are in the reciprocal axes of the conventional cell.", "The remaining notes are on the crystal's structure and ground state.", "A partly filled 5f shell has several states in r²SCAN, and a calculation can end in one that is up to 0.1 eV per atom above the lowest, with another gap and another ranking of the magnetic orders. An order of the 5f electrons can distort a crystal far more here than it really does: in our tests it strained a cubic one by 3.5%.", "The ground state's moments on neptunium are the spins alone, without the orbital moments that spin–orbit coupling brings. The real moments on neptunium, and their order, may be quite different, or they may vanish.", "r²SCAN puts the filled 5f levels of neptunium too high and the empty ones too low, so the real gap may be much wider than r²SCAN's, as it was by 1.5 to 2 eV in our tests of three dioxides.", "With spin–orbit coupling a gap in r²SCAN+U is usually too narrow, so it needn't be nearer the real one than the gap without.", "r²SCAN+U can choose the wrong magnetic order, or give one to a crystal that really has none."], "structure": {"cell": {"a": 5.925, "b": 6.321, "c": 7.952, "alpha": 100.39, "beta": 110.16, "gamma": 108.35}, "sites": [["Pb", "2i", 0.0822, 0.4434, 0.7575], ["Mn", "2i", 0.3987, 0.0305, 0.7082], ["Np", "1a", 0, 0, 0], ["Np", "1h", 0.5, 0.5, 0.5], ["O", "2i", 0.2047, 0.8506, 0.1716], ["O", "2i", 0.2066, 0.3515, 0.224], ["O", "2i", 0.2701, 0.6946, 0.5425], ["O", "2i", 0.2708, 0.0934, 0.9097], ["O", "2i", 0.293, 0.2515, 0.5753]], "relaxed_in": "r²SCAN+U (U = 1.7 eV on Mn)", "starting_structure": "a calculated one from the Alexandria database"}, "values": {"refractive_index_at_long_wavelengths": 2.25, "electronic_permittivity": 5.08, "refractive_index_at_589_nm": 2.4, "refractive_index_at_589_nm_by_polarisation": {"at 53° from b": 2.26, "at 30° from a": 2.45, "at 28° from c": 2.48}, "birefringence_at_long_wavelengths": 0.192, "birefringence_at_589_nm": 0.22, "abbe_number": null, "onset_of_direct_absorption_at_1_per_μm_eV": 2.66, "onset_above_band_gap_eV": 0.15, "onset_of_direct_absorption_at_10_per_μm_eV": 3.13, "direct_absorption_at_589_nm_per_μm": 0, "efficiency_of_an_ideal_solar_cell_0.5_μm_thick_by_direct_absorption_percent": 9.4}, "ground_state": {"method": "r²SCAN+U", "program": "dft", "energy_above_hull_meV_per_atom": 42, "magnetic_order": "ferromagnetic"}, "notes_on_the_results": {"notes": ["Every transition is moved up by 1.02 eV, which makes the least direct gap 2.54 eV, as in HSE06. The band gap in HSE06 is 2.51 eV, and without phonons nothing is absorbed between the two.", "The transition across r²SCAN+U's least direct gap, at a point near k = (0.1, 0, −0.1), is weak: its Kane energy 2|p|²/m is 0.02 eV, as a mean over polarisations. No transition at that point up to 3.0 eV higher has a mean Kane energy of 1 eV.", "The polarisations' onsets lie close together: their spread, from where one reaches 1 per μm to where all do, is 0.07 eV.", "Up to 10 eV, the mean ε₂, smoothed by 0.1 eV, has peaks of 4.1 at 5.2 eV and 5.9 at 7.6 eV.", "The mean index rises by 0.1835 from 656 to 486 nm, for an Abbe number of 7.6, which doesn't count, since the crystal absorbs at or near those wavelengths.", "Sunlight (AM1.5G) offers 6.1 mA/cm² above the band gap of 2.51 eV, of which a film 500 nm thick on a mirror, with no reflection at its front, absorbs 4.7. With only the radiative loss of a perfect absorber with that gap, a film's efficiency would be 9.4%.", "In a magnet one shift for all transitions is crude, and those within an ion's own shell, which colour many such crystals, are missing. With Pb and Np, spin–orbit coupling could lower the edge by anything from almost nothing to about 1.2 eV, and no value from this spectrum is corrected for that. If p, d or f levels of Pb and Np form a band edge, spin–orbit coupling mixes them, which can brighten a weak or forbidden transition, though not one that parity forbids. r²SCAN+U misplaces the f levels of Np, so the transitions from or to them are unreliable.", "The remaining notes are on the crystal's structure and ground state.", "The crystal's relaxation began in space group C2/c with 16 atoms in the primitive cell, and didn't keep that symmetry."]}, "run_times": {"this_property": ["HSE06 single point with band energies, 2 runs (16 atoms, 36 k-points, bands at 9 k-points, spin-polarised): 11 to 14 min each on 16 vCPUs (Intel Xeon).", "PBEsol+U single point, 2 runs (16 atoms, 12 k-points, spin-polarised): 20 to 25 s each on 4 vCPUs (Intel Xeon).", "PBEsol+U search for the lowest filling of the orbitals (16 atoms, 12 k-points, spin-polarised, light settings): 6.8 min on 4 vCPUs (Intel Xeon).", "r²SCAN+U single point with independent-particle optics, 2 runs (16 atoms, 168 k-points, spin-polarised): 2.0 min (1 k-point for the optics, 58 empty bands) and 11 min (87 empty bands, k·p interpolation between the k-points) on 16 vCPUs (Intel Xeon).", "Together these used 10 vCPU-hours."]}}